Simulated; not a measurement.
{"formula": "AlGeO3", "space_group": "P-31m", "property": "Seebeck coefficient against doping and temperature", "of": {"carriers": "holes"}, "method": {"name": "Boltzmann equation at a constant relaxation time, on HSE06's bands with spin–orbit coupling, as our own script fitted them to its levels and r²SCAN's", "program": "The DFT code and BoltzTraP2 26.3.1"}, "notes": ["BoltzTraP2 interpolated the bands from 132 k-points that symmetry leaves distinct, and misses further points near the edges by about 1 meV.", "Each mass is that of one parabolic band with as many holes and the same conductivity or Seebeck coefficient.", "The values without an axis are for grains of all orientations side by side.", "While one sign of carrier conducts, the coefficient depends on how the relaxation time changes with energy, and not on its length. The second set of values has scattering in proportion to the density of states, which in doped crystals missed measurements by more, nearly always falling short, and sometimes had the wrong sign.", "Doping only moves the Fermi level in the static crystal's bands, which is crude at 10²¹ per cm³. Phonon drag and polarons are left out, and whether the crystal can be so doped or so heated isn't calculated.", "The remaining notes are on the crystal's structure and ground state.", "The gap in r²SCAN is typically 20 to 30% too narrow, by our tests."], "caution": "Some of these results are doubtful; see the notes after them.", "structure": {"cell": {"a": 4.822, "c": 5.785}, "sites": [["Al", "2c", "1/3", "2/3", 0], ["Ge", "2e", 0, 0, 0.2916], ["O", "6k", 0.3446, 0, 0.1798]], "relaxed_in": "r²SCAN", "starting_structure": "a calculated one from the Open Quantum Materials Database"}, "values": {"net_doping_per_cm3": [1e+18, 1e+19, 1e+20, 1e+21], "seebeck_coefficient_microvolt_per_K": {"300 K": [478, 284, 117, 51], "600 K": [583, 386, 203, 101], "900 K": [663, 465, 277, 141]}, "seebeck_coefficient_with_scattering_by_density_of_states_microvolt_per_K": {"300 K": [420, 228, 72, -23], "600 K": [512, 315, 132, 1], "900 K": [571, 374, 183, 38]}, "seebeck_coefficient_by_axis_microvolt_per_K": {"a": {"300 K": [478, 283, 115, 47], "600 K": [579, 382, 199, 92], "900 K": [654, 457, 267, 128]}, "c": {"300 K": [478, 284, 118, 52], "600 K": [584, 388, 204, 104], "900 K": [666, 469, 280, 145]}}, "conductivity_over_relaxation_time_1e18_per_ohm_m_s": {"300 K": [0.04, 0.4, 3.7, 25], "600 K": [0.035, 0.35, 3.3, 24], "900 K": [0.03, 0.3, 2.9, 23]}, "conductivity_over_relaxation_time_by_axis_1e18_per_ohm_m_s": {"a": {"300 K": [0.017, 0.17, 1.6, 10], "600 K": [0.015, 0.15, 1.4, 9.7], "900 K": [0.012, 0.12, 1.2, 8.8]}, "c": {"300 K": [0.086, 0.85, 7.9, 55], "600 K": [0.075, 0.75, 7.1, 53], "900 K": [0.065, 0.65, 6.2, 50]}}, "fermi_level_below_the_valence_band_top_eV": {"300 K": [-0.08, -0.02, 0.08, 0.29], "600 K": [-0.22, -0.1, 0.04, 0.26], "900 K": [-0.39, -0.21, -0.02, 0.23]}, "conductivity_mass_in_electron_masses": {"300 K": [0.7, 0.71, 0.76, 1.1], "600 K": [0.8, 0.81, 0.85, 1.2], "900 K": [0.94, 0.94, 0.98, 1.2]}, "seebeck_mass_in_electron_masses": {"300 K": [0.89, 0.89, 0.94, 1.7], "600 K": [1.0, 1.0, 1.1, 1.8], "900 K": [1.2, 1.2, 1.3, 1.9]}, "highest_power_factor_over_relaxation_time_1e10_W_per_m_K2_s": {"300 K": 6.5, "600 K": 24, "900 K": 45}, "doping_at_that_power_factor_per_cm3": {"300 K": 1e+21, "600 K": 1e+21, "900 K": 1e+21}, "seebeck_coefficient_at_that_power_factor_microvolt_per_K": {"300 K": 51, "600 K": 101, "900 K": 141}, "with_a_coefficient_of_at_least_100_microvolt_per_K": {"highest_power_factor_over_relaxation_time_1e10_W_per_m_K2_s": {"300 K": 5.1}, "doping_at_that_power_factor_per_cm3": {"300 K": 8e+19}, "seebeck_coefficient_at_that_power_factor_microvolt_per_K": {"300 K": 128}}, "gap_of_these_bands_eV": 5.04}, "ground_state": {"method": "r²SCAN", "program": "dft", "energy_above_hull_meV_per_atom": 19, "magnetic_order": "none"}, "notes_on_the_results": {"notes": ["The bands are r²SCAN's, corrected by a fit to HSE06's own levels at 46 k-points. Near the edges the fit misses a point that is left out of it by about 1 meV, on average.", "The bands have a gap of 5.04 eV, against a gap of 4.10 eV in r²SCAN with spin–orbit coupling.", "Within 0.3 eV of their top, the valence bands have maxima at A (one valley). Valleys with a barrier of under 15 meV between them count as one.", "The highest power factor is sought among the dopings of 10¹⁷ to 10²¹ per cm³ that give the coefficient the carriers' own sign, and leave the Fermi level within 0.5 eV of the gap. At 300, 600 and 900 K it is still rising at one of those limits. At 300 K its coefficient is under 100 μV/K in size, so the carriers' own conduction of heat would leave a poor thermoelectric."], "on_the_method": {"known_error": "In our only tests with gaps over 1 eV in r²SCAN, on three oxides and TiCoSb, whose gaps reach 2.2 eV, it fell short of all 14 measured coefficients, typically by a third."}}, "run_times": {"this_property": ["r²SCAN+SOC single point with band energies, 2 runs (10 atoms, 81 k-points): 9 s (bands at 55 k-points) and 13 s (bands at 87 k-points) on 16 vCPUs (AMD EPYC).", "r²SCAN+SOC single point with band energies, 4 runs (10 atoms, 81 k-points): from 10 s (bands at 8 k-points) to 17 s (bands at 15 k-points) on 4 vCPUs (AMD EPYC), summing to 54 s.", "Gaussian-process model of a hybrid's correction to the bands, 3 runs: 1 s each on 4 vCPUs (AMD EPYC), summing to 3 s.", "HSE06+SOC single point with band energies, 2 runs (10 atoms, 4×4×4 k-mesh, light settings): 55 s (bands at 15 k-points) and 68 s (bands at 18 k-points) on 16 vCPUs (AMD EPYC).", "BoltzTraP2, band interpolation and Boltzmann transport (10 atoms, 4 bands, 132 irreducible k-points): 6 s on 4 vCPUs (AMD EPYC).", "BoltzTraP2, band interpolation and search for valleys (10 atoms, 4 bands, 132 irreducible k-points): 3 s on 4 vCPUs (AMD EPYC).", "Together these used 43 vCPU-minutes."]}}